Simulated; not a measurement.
{"formula": "CsV2O4(IO3)3", "space_group": "Ima2", "property": "relaxed structure and formation energy", "method": {"name": "r²SCAN", "program": "our DFT code", "known_error": "On oxides and halides in our tests, it missed measured formation enthalpies by 0.07 eV per atom and volumes by 1% on average. Its competing phases and elements may have used any of our builds. Put on one zero, their energies agreed within 0.13 meV per atom in nine of ten, but about one magnetic run in fifty ended in another state."}, "notes": ["A learned potential took the relaxation's first steps, and DFT finished it. No distortion of lower symmetry was looked for, except any that an order of spins or orbitals brings, so the crystal may be unstable against one.", "The values with spin–orbit coupling rest on a further run, with no atom moved. All the others leave it out. In our tests on six compounds, our DFT code and VASP differed by 0.01 eV per atom on average in the coupling's effect on the formation energy.", "The hull is built from a list of measured and predicted phases of these elements, in the same method. Most of those were relaxed by a learned potential and then loosely by DFT, which in a few left the potential's cell as it was.", "In our tests the cohesive energies of 22 transition metals missed by 0.4 eV per atom on average, and a compound carries its elements' errors in proportion.", "A label such as I1 counts that element's sites, in the structure's order.", "The formation energy is relative to bcc Cs, bcc V, solid I₂ and O₂ molecules.", "Our list of phases has no other structure of this formula, so none was compared.", "The gap in r²SCAN is typically 20 to 30% too narrow, by our tests."], "structure": {"cell": {"a": 13.883, "b": 10.477, "c": 8.155}, "sites": [["Cs", "4b", 0.25, 0.1087, 0.0002], ["V", "8c", 0.129, 0.0169, 0.492], ["I", "4b", 0.25, 0.7312, 0.2198], ["I", "8c", 0.0075, 0.2446, 0.2661], ["O", "4a", 0, 0, 0.5299], ["O", "4b", 0.25, 0.5134, 0.9118], ["O", "4b", 0.25, 0.6719, 0.4256], ["O", "8c", 0.0198, 0.1661, 0.9524], ["O", "8c", 0.0979, 0.6454, 0.8081], ["O", "8c", 0.1041, 0.123, 0.3005], ["O", "8c", 0.1491, 0.6286, 0.1468], ["O", "8c", 0.1517, 0.1276, 0.6227]], "relaxed_in": "r²SCAN", "before_relaxation": {"source": "a calculated one from the Materials Project", "space_group": "Ima2", "cell": {"a": 14.014, "b": 10.699, "c": 8.216}, "sites": [["Cs", "4b", 0.25, 0.1091, 0], ["V", "8c", 0.1286, 0.0185, 0.492], ["I", "4b", 0.25, 0.7261, 0.2237], ["I", "8c", 0.0068, 0.243, 0.264], ["O", "4a", 0, 0, 0.5292], ["O", "4b", 0.25, 0.5116, 0.9143], ["O", "4b", 0.25, 0.6683, 0.4308], ["O", "8c", 0.0206, 0.167, 0.9494], ["O", "8c", 0.0998, 0.647, 0.8079], ["O", "8c", 0.1031, 0.1206, 0.2988], ["O", "8c", 0.1481, 0.6253, 0.1497], ["O", "8c", 0.15, 0.1303, 0.6234]]}}, "values": {"formation_energy_eV_per_atom": -1.275, "energy_above_hull_meV_per_atom": 0, "cohesive_energy_eV_per_atom": 3.95, "band_gap_eV": 1.78, "gap_is_direct": true, "least_direct_gap_eV": 1.78, "density_g_per_cm3": 4.61, "volume_Å3_per_atom": 15.61, "magnetic_order": "none", "formation_energy_with_spin_orbit_eV_per_atom": -1.265, "band_gap_with_spin_orbit_eV": 1.78, "least_direct_gap_with_spin_orbit_eV": 1.78, "dimensions_of_bonding": 3, "is_polar": true, "nearest_neighbours_Å": {"V–O": 1.61, "I–O": 1.79, "Cs–O": 3.0}, "neighbours": {"Cs": "9 O at 3.00 to 3.37 Å [1 more O at 3.59 Å]", "V": "6 O (1 at 1.61, 4 at 1.83 to 2.00 and 1 at 2.31 Å) [VO₆ octahedron, uneven bonds, angles 79 to 100°]", "I1 and I2": "3 O at 1.79 to 1.87 Å [IO₃ trigonal pyramid]", "O1": "2 V at 1.83 Å (161° apart)", "O2": "2 V at 1.83 Å (133° apart)", "O3 and O4": "1 I at 1.79 Å and 1 Cs at 3.00 to 3.28 Å", "O5": "1 I at 1.83 Å and 1 V at 2.31 Å (I–O–V 134°)", "O6": "1 I at 1.87 Å, 1 V at 1.95 Å (I–O–V 129°) and 1 Cs at 3.18 Å", "O7": "1 I at 1.86 Å and 1 V at 2.00 Å (I–O–V 138°)", "O8": "1 V at 1.61 Å and 2 Cs at 3.24 and 3.37 Å"}, "shortest_distances_of_other_pairs_Å": {"V–V": 3.36}, "lowest_mixture_of_other_formulas": [{"formula": "CsVO2(IO3)2", "space_group": "P-1", "share_of_atoms": 0.632, "formation_energy_eV_per_atom": -1.229, "structure_is_by_analogy": true}, {"formula": "I2O5", "space_group": "P2_1/c", "share_of_atoms": 0.184, "formation_energy_eV_per_atom": -0.221, "structure_is_from": "the Materials Project"}, {"formula": "V2O5", "space_group": "P4/n", "share_of_atoms": 0.184, "formation_energy_eV_per_atom": -2.478, "structure_is_from": "our own calculations"}], "energy_above_that_mixture_meV_per_atom": -2}, "measured": ["Measured at 193 K: a = 14.181 Å, b = 10.318 Å and c = 8.076 Å (Chemistry of Materials, 2002; COD 4000173). The relaxed volume is 0.4% larger. In the measured cell, the relaxed fractional coordinates put every atom within 0.12 Å of its measured place."], "notes_on_the_results": {"notes": ["Through its 6 O, V shares corners with 2 V (V–O–V 133 to 161°) and 3 I. Through its 3 O, each I shares corners with 2 V. That count leaves out Cs.", "The V₂O₅ in the mixture lies 12 meV per atom below a measured form, which is in space group Pmmn (COD 2020756).", "The relaxed crystal is itself among the listed phases, one from the Materials Project, and the Materials Project or the COD lists a sample in its space group.", "No moments survive from a start with parallel spins.", "The band gap is direct, at a point near k = (0.83, 0, 0). Here k is in the reciprocal axes of the conventional cell."]}, "run_times": {"relaxation_and_ground_state": ["The learned potential PET-OMat, first guess at the structure, which DFT may not use (38 atoms): 8 s on 4 vCPUs (AMD EPYC).", "Our DFT code, r²SCAN single point, 2 runs (38 atoms): 16 s (3×3×3 k-mesh, spin-polarised) and 38 s (72 k-points) on 16 vCPUs.", "Our DFT code, r²SCAN single point (38 atoms, 16 k-points): 26 s on 4 vCPUs (Intel Xeon).", "Our DFT code, r²SCAN relaxation (38 atoms, 3×3×3 k-mesh, 10 steps): 33 s on 16 vCPUs (AMD EPYC).", "Our DFT code, r²SCAN single point with band energies, 3 runs (38 atoms, 3×3×3 k-mesh): from 13 s (bands at 10 k-points) to 35 s (bands at 35 k-points) on 16 vCPUs, summing to 61 s.", "Our DFT code, r²SCAN+SOC single point with band energies (38 atoms, 16 k-points, bands at 10 k-points): 28 s on 16 vCPUs (AMD EPYC).", "Together these used 49 vCPU-minutes."]}}